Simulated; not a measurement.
{"formula": "NaPdPu2S4", "space_group": "Cmcm", "property": "relaxed structure and formation energy", "method": {"name": "r²SCAN", "program": "dft", "known_error": "On compounds of Pa to Cm in our tests, with or without rVV10, it missed over 50 measured formation enthalpies by 0.07 to 0.08 eV per atom and 147 volumes by 2.2% on average."}, "notes": ["A learned potential took the relaxation's first steps, and DFT finished it. No distortion of lower symmetry was looked for, except any that an order of spins or orbitals brings, so the crystal may be unstable against one.", "The values with spin–orbit coupling rest on a further run, with no atom moved and the spins started along c. All the others leave it out. With Pa to Cm we haven't tested the coupling's effect on the formation energy against measurement, and it can differ much between functionals and between programs.", "The hull is built from a list of measured and predicted phases of these elements, in the same method. Most of those were relaxed by a learned potential and then loosely by DFT, which in a few left the potential's cell as it was.", "In our tests the cohesive energies of 22 transition metals missed by 0.4 eV per atom on average, and a compound carries its elements' errors in proportion.", "In our tests the cohesive energies of Th to Cm missed by up to 1 eV per atom.", "The density takes Pu's mass number as 244.", "The states at the Fermi level are averaged over about 0.1 eV.", "A label such as S1 counts that element's sites, in the structure's order.", "Our list of phases has no other structure of this formula, so none was compared.", "A partly filled 5f shell has several states in r²SCAN, and a calculation can end in one that is up to 0.1 eV per atom above the lowest, with another gap and another ranking of the magnetic orders. In our tests, r²SCAN's volumes for metals with moments on plutonium ran from 6% too small to 10% too large.", "The moments on plutonium are the spins alone, without the orbital moment, which opposes the spin and is usually as large or larger. The real moments on plutonium, and their order, may be quite different, and in many such metals they vanish. With five 5f electrons plutonium's real moment is about 1 μB at most, and with six it is zero, so a larger spin here doesn't mean a larger real moment.", "Plutonium has no stable isotope, so this crystal is radioactive.", "DFT can miss strong correlation in the 5f bands of plutonium, so the real states at the Fermi level may be quite different.", "r²SCAN can give a metal moments that are too large, or that the real one lacks, and can choose the wrong order."], "structure": {"cell": {"a": 3.952, "b": 13.382, "c": 13.798}, "sites": [["Na", "4c", 0, 0.1161, 0.25], ["Pd", "4c", 0, 0.8442, 0.25], ["Pu", "8f", 0, 0.367, 0.0672], ["S", "4a", 0, 0, 0], ["S", "4c", 0, 0.4503, 0.25], ["S", "8f", 0, 0.2705, 0.6105]], "relaxed_in": "r²SCAN", "before_relaxation": {"source": "a calculated one from the Alexandria database", "space_group": "Cmcm", "cell": {"a": 3.966, "b": 12.939, "c": 13.928}, "sites": [["Na", "4c", 0, 0.1136, 0.25], ["Pd", "4c", 0, 0.8333, 0.25], ["Pu", "8f", 0, 0.367, 0.0673], ["S", "4a", 0, 0, 0], ["S", "4c", 0, 0.4441, 0.25], ["S", "8f", 0, 0.2707, 0.6057]]}}, "values": {"formation_energy_eV_per_atom": -1.643, "energy_above_hull_meV_per_atom": 78, "cohesive_energy_eV_per_atom": 4.58, "band_gap_eV": 0.0, "states_at_fermi_level_per_eV_per_atom": 0.65, "unenhanced_sommerfeld_coefficient_mJ_per_K2_per_mol_of_atoms": 1.52, "density_g_per_cm3": 6.79, "volume_Å3_per_atom": 22.8, "magnetic_order": "ferrimagnetic", "kind_of_order_is_decided_in_this_method": true, "net_moment_μB_per_formula_unit": 9.01, "formation_energy_with_spin_orbit_eV_per_atom": -1.63, "band_gap_with_spin_orbit_eV": 0.0, "states_at_fermi_level_with_spin_orbit_per_eV_per_atom": 0.75, "dimensions_of_bonding": 3, "is_polar": false, "nearest_neighbours_Å": {"Pd–S": 2.43, "Pu–S": 2.76, "Na–S": 2.97}, "neighbours": {"Na": "6 S (2 at 2.97 and 4 at 3.15 Å) [NaS₆ trigonal prism]", "Pd": "4 S (2 at 2.43 and 2 at 2.46 Å) and 4 Pu at 3.22 Å [PdS₄ tetrahedron, angles 103 to 111°]", "Pu": "6 S (1 at 2.76, 3 at 2.77 and 2 at 2.82 Å) and 2 Pd at 3.22 Å [PuS₆ octahedron, angles 83 to 94°]", "S1": "4 Pu at 2.82 Å", "S2": "2 Pd at 2.43 Å (109° apart), 2 Pu at 2.76 Å and 2 Na at 2.97 Å", "S3": "1 Pd at 2.46 Å, 3 Pu at 2.77 Å and 2 Na at 3.15 Å"}, "shortest_distances_of_other_pairs_Å": {"Na–Pd": 3.64, "Na–Na": 3.95, "Pd–Pd": 3.95, "Pu–Pu": 3.95}, "lowest_mixture_of_other_formulas": [{"formula": "NaPuS2", "space_group": "R-3m", "share_of_atoms": 0.4, "formation_energy_eV_per_atom": -1.938, "structure_is_by_analogy": true}, {"formula": "NaPu5S8", "space_group": "I-4", "share_of_atoms": 0.35, "formation_energy_eV_per_atom": -2.113, "structure_is_by_analogy": true}, {"formula": "Pd3PuS4", "space_group": "Pm-3n", "share_of_atoms": 0.2, "formation_energy_eV_per_atom": -1.032, "structure_is_from": "Alexandria"}, {"formula": "Pd", "share_of_atoms": 0.05}], "energy_above_that_mixture_meV_per_atom": 78}, "notes_on_the_results": {"notes": ["Through its 6 S, Na shares faces with 2 Na, edges with 3 Pd and 2 Pu, and corners with 2 Pd and 12 Pu. Through its 4 S, Pd shares edges with 3 Na and 4 Pu, and corners with 2 Na, 2 Pd (Pd–S–Pd 109°) and 2 Pu. Through its 6 S, Pu shares edges with 1 Na, 2 Pd and 5 Pu, and corners with 6 Na, 1 Pd and 3 Pu (Pu–S–Pu 132 to 180°).", "The formation energy is relative to bcc Na, fcc Pd (ferromagnetic in r²SCAN, unlike the real metal; the moments lower that metal by about 10 meV per Pd atom), distorted δ-Pu (not its usual form, antiferromagnetic in r²SCAN, unlike the real metal) and orthorhombic S₈."]}, "run_times": {"relaxation_and_ground_state": ["The learned potential PET-OMat, first guess at the structure, which DFT may not use (16 atoms): 9 s on 4 vCPUs (Intel Xeon).", "r²SCAN single point (16 atoms, 24 k-points, spin-polarised): 2.5 min on 4 vCPUs (Intel Xeon).", "r²SCAN single point, 16 runs (spin-polarised): from 51 s (16 atoms, 180 k-points, light settings) to 19 min (32 atoms, 90 k-points, light settings) on 16 vCPUs, summing to 2.1 h.", "r²SCAN single point (32 atoms, 126 k-points, spin-polarised): 15 min on 32 vCPUs (Intel Xeon).", "r²SCAN relaxation (16 atoms, 180 k-points, spin-polarised, 12 steps): 9.1 min on 16 vCPUs (Intel Xeon).", "r²SCAN relaxation (32 atoms, 60 k-points, spin-polarised, 6 steps): 17 min on 32 vCPUs (AMD EPYC).", "r²SCAN relaxation, with its SCF unconverged (32 atoms, 60 k-points, spin-polarised): 2.5 min on 16 vCPUs (AMD EPYC).", "r²SCAN single point, with its SCF unconverged (32 atoms, 126 k-points, spin-polarised): 14 min on 16 vCPUs (Intel Xeon).", "r²SCAN single point with band energies, 3 runs (16 atoms, 324 k-points, spin-polarised): from 4.3 min (bands at 8 k-points) to 6.3 min (bands at 124 k-points) on 16 vCPUs (Intel Xeon), summing to 15 min.", "r²SCAN single point with density of states (16 atoms, 96 k-points, 768-point k-mesh for the density of states, spin-polarised): 2.7 min on 16 vCPUs (Intel Xeon).", "r²SCAN+SOC single point with density of states (16 atoms, 96 k-points, 768-point k-mesh for the density of states): 28 min on 16 vCPUs (Intel Xeon).", "Together these used 70 vCPU-hours."]}}